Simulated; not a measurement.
{"formula": "PbFe3O(PO4)3", "space_group": "P2_1/m", "property": "electric field gradients and quadrupole couplings", "method": {"name": "r²SCAN+U (U = 2.5 eV on Fe)", "program": "dft", "known_error": "In our tests on 74 crystals, none a known magnet or with a U, 83 quadrupole couplings lay typically 10% from the measured ones, but small ones can be far off, and in four salts with nearly degenerate d orbitals Fe's Mössbauer splittings were mostly 1.6 to 3 times too large."}, "notes": ["The gradients are for atoms at rest. Vzz is the tensor's principal value of largest size. A coupling is the size of eQVzz/h, for the isotope's tabulated quadrupole moment Q (Stone, IAEA, INDC(NDS)-0833, 2021). A site's number counts its element's sites in the structure's order.", "Spin–orbit coupling is left out, which can move the gradients at and beside Pb. In our tests it moved some heavy elements' by next to nothing, and Bi's in Bi₂Se₃ by over half.", "We haven't compared a gradient at Pb with measurement, so the known error doesn't cover it.", "The gradients are those of the magnetic state, whose order, uneven filling of the orbitals or slight distortion can give a site a gradient or an asymmetry that the structure's symmetry forbids. Where it makes a site's atoms differ, the largest is given. An NQR line leaves out the hyperfine field of that order, which would split it.", "The remaining notes are on the crystal's structure and ground state.", "In our tests on oxides, the gap in r²SCAN with a U missed measured ones by 0.5 eV on average, and was about as often too wide as too narrow.", "r²SCAN+U can choose the wrong magnetic order, or give one to a crystal that really has none."], "caution": "Some of these results are doubtful; see the notes after them.", "structure": {"cell": {"a": 7.615, "b": 6.385, "c": 10.411, "beta": 99.86}, "sites": [["Pb", "2e", 0.3359, 0.25, 0.7991], ["Fe", "2a", 0, 0, 0], ["Fe", "2e", 0.3466, 0.25, 0.1959], ["Fe", "2e", 0.7879, 0.25, 0.4414], ["P", "2e", 0.2161, 0.25, 0.4785], ["P", "2e", 0.6862, 0.25, 0.1152], ["P", "2e", 0.7458, 0.25, 0.7633], ["O", "2e", 0.0223, 0.25, 0.406], ["O", "2e", 0.122, 0.25, 0.0903], ["O", "2e", 0.3439, 0.25, 0.382], ["O", "2e", 0.4933, 0.25, 0.0416], ["O", "2e", 0.6535, 0.25, 0.2583], ["O", "2e", 0.7963, 0.25, 0.6286], ["O", "2e", 0.9205, 0.25, 0.8673], ["O", "4f", 0.2103, 0.5538, 0.9124], ["O", "4f", 0.2505, 0.0579, 0.5702], ["O", "4f", 0.3685, 0.5614, 0.2109]], "relaxed_in": "r²SCAN+U (U = 2.5 eV on Fe)", "starting_structure": "a calculated one from the Materials Project"}, "values": {"sites": {"Pb": {"Vzz_1e21_V_per_m2": 4.38, "asymmetry": 0.3}, "Fe1": {"Vzz_1e21_V_per_m2": 8.01, "asymmetry": 0.74}, "Fe2": {"Vzz_1e21_V_per_m2": -4.53, "asymmetry": 0.66}, "Fe3": {"Vzz_1e21_V_per_m2": 4.02, "asymmetry": 0.49}, "P1": {"Vzz_1e21_V_per_m2": -1.37, "asymmetry": 0.44}, "P2": {"Vzz_1e21_V_per_m2": -1.6, "asymmetry": 0.85}, "P3": {"Vzz_1e21_V_per_m2": -1.34, "asymmetry": 0.81}, "O1": {"Vzz_1e21_V_per_m2": 9.55, "asymmetry": 0.32, "Vzz_axis": "towards a neighbouring P", "isotope": "17O", "quadrupole_coupling_size_MHz": 5.91, "highest_NQR_line_MHz": 1.74}, "O2": {"Vzz_1e21_V_per_m2": -5.07, "asymmetry": 0.2, "Vzz_axis": "at 82° to its shortest bond (to Fe)", "isotope": "17O", "quadrupole_coupling_size_MHz": 3.14, "highest_NQR_line_MHz": 0.934}, "O3": {"Vzz_1e21_V_per_m2": 9.44, "asymmetry": 0.44, "Vzz_axis": "towards a neighbouring P", "isotope": "17O", "quadrupole_coupling_size_MHz": 5.84, "highest_NQR_line_MHz": 1.69}, "O4": {"Vzz_1e21_V_per_m2": 7.84, "asymmetry": 0.73, "Vzz_axis": "towards a neighbouring P", "isotope": "17O", "quadrupole_coupling_size_MHz": 4.85, "highest_NQR_line_MHz": 1.34}, "O5": {"Vzz_1e21_V_per_m2": 8.66, "asymmetry": 0.52, "Vzz_axis": "towards a neighbouring P", "isotope": "17O", "quadrupole_coupling_size_MHz": 5.36, "highest_NQR_line_MHz": 1.54}, "O6": {"Vzz_1e21_V_per_m2": 10.5, "asymmetry": 0.11, "Vzz_axis": "towards a neighbouring P", "isotope": "17O", "quadrupole_coupling_size_MHz": 6.49, "highest_NQR_line_MHz": 1.94}, "O7": {"Vzz_1e21_V_per_m2": 8.17, "asymmetry": 0.81, "Vzz_axis": "towards a neighbouring P", "isotope": "17O", "quadrupole_coupling_size_MHz": 5.06, "highest_NQR_line_MHz": 1.38}, "O8": {"Vzz_1e21_V_per_m2": 8.92, "asymmetry": 0.56, "Vzz_axis": "towards a neighbouring P", "isotope": "17O", "quadrupole_coupling_size_MHz": 5.52, "highest_NQR_line_MHz": 1.57}, "O9": {"Vzz_1e21_V_per_m2": 9.04, "asymmetry": 0.38, "Vzz_axis": "towards a neighbouring P", "isotope": "17O", "quadrupole_coupling_size_MHz": 5.6, "highest_NQR_line_MHz": 1.63}, "O10": {"Vzz_1e21_V_per_m2": 9.07, "asymmetry": 0.64, "Vzz_axis": "towards a neighbouring P", "isotope": "17O", "quadrupole_coupling_size_MHz": 5.62, "highest_NQR_line_MHz": 1.58}}}, "ground_state": {"method": "r²SCAN+U", "program": "dft", "energy_above_hull_meV_per_atom": 0, "magnetic_order": "ferrimagnetic", "kind_of_order_is_decided_in_this_method": false}, "notes_on_the_results": {"notes": ["By Löwdin's projections, O1's p orbital along the axis of Vzz holds 1.57 electrons, and the two across it 1.79 each on average; O3's p orbital along the axis of Vzz holds 1.58 electrons, and the two across it 1.79 each on average; O6's p orbital along the axis of Vzz holds 1.58 electrons, and the two across it 1.80 each on average. These counts move charge from anions to cations, so they compare only between sites with like neighbours, and to about 0.03 electron. In our tests such counts followed large changes of a gradient, but not always those of about 10%.", "Where the asymmetry is near 1, Vzz's sign and axis say little.", "The remaining notes are on the crystal's structure and ground state.", "The magnetic order is undecided, since the lowest states are too close to rank with confidence."]}, "run_times": {"this_property": ["r²SCAN+U single point with electric field gradients (40 atoms, 72 k-points, spin-polarised): 78 s on 16 vCPUs (AMD EPYC).", "r²SCAN+U single point (40 atoms, 72 k-points, spin-polarised): 97 s on 16 vCPUs (AMD EPYC).", "Together these used 47 vCPU-minutes."]}}